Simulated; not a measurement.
{"formula": "MgPt4ZnGa2", "space_group": "R-3m", "property": "optical response and colour of a metal", "method": {"name": "r²SCAN", "program": "dft", "known_error": "In our tests on 21 metals, its reflectance near 633 nm missed the measured one by 4 percentage points in the median, but by 19 to 28 in copper, TiN and AuAl₂, and in an earlier test by 38 in VN."}, "notes": ["The spectrum is that of independent particles, without local fields or spin–orbit coupling. The free electrons' damping isn't calculated, but taken as 0.1 eV. The transitions between bands are smeared by 0.1 eV, and their lifetimes, which would smooth peaks and dips, are left out.", "A reflectance is a flat surface's at normal incidence, and the colour is that of its mirror reflection in daylight. They and ε are means over polarisations. The film is free-standing and has that mean ε, and the sunlight is AM1.5G. The sphere is far smaller than the wavelength, and a value for a range is a mean over photon energy. The dip is the lowest clear local minimum from 390 to 750 nm, and its place is only rough.", "The lowest plasmon is taken as the first energy at which ε₁ rises through zero with an ε₂ under 2, or under 5 if that zero is sharp. The strongest peak of energy loss can lie far higher. Over 8 eV ε₁ often grazes zero, so the plasmon can be many eV wide, and another zero could have counted. Its energy hasn't been tested against measurement."], "structure": {"cell": {"a": 4.368, "c": 21.417}, "sites": [["Mg", "3a", 0, 0, 0], ["Pt", "6c", 0, 0, 0.1281], ["Pt", "6c", 0, 0, 0.3803], ["Zn", "3b", 0, 0, 0.5], ["Ga", "6c", 0, 0, 0.2532]], "relaxed_in": "r²SCAN", "starting_structure": "a calculated one from the Alexandria database"}, "values": {"unscreened_plasma_energy_of_free_electrons_eV": 6.99, "least_unscreened_plasma_energy_over_polarisations_eV": 5.94, "polarisation_of_plasmon_and_onset": "across c", "lowest_plasmon_eV": 18.19, "interband_onset_eV": null, "reflectance_percent": {"450 nm": 37, "550 nm": 48, "633 nm": 62, "650 nm": 64}, "permittivity_at_633_nm": {"ε1": -7.0, "ε2": 8.1}, "dip_in_reflectance": {"wavelength_nm": 460, "reflectance_percent": 36}, "interband_ε2": {"0.5 eV": 67, "0.75 eV": 33, "1 eV": 13, "1.25 eV": 8.2, "1.5 eV": 7.0, "2 eV": 7.4, "3 eV": 11, "5 eV": 5.7}, "plasmonic_quality_−ε1/ε2_at_633_nm": 0.86, "colour_CIELAB": {"L*": 76, "a*": 7, "b*": 14, "C*": 16}, "sunlight_absorbed_by_an_opaque_piece_percent": 31, "daylight_through_a_10_nm_film_percent": 46, "width_of_hyperbolic_range_eV": 0.0, "absorption_of_a_small_sphere_in_water_um2_per_um3": {"400 to 700 nm": 26, "700 to 1350 nm": 4.0}, "mean_interband_ε2_from_800_to_2500_nm": 22}, "ground_state": {"method": "r²SCAN", "program": "dft", "energy_above_hull_meV_per_atom": 86, "magnetic_order": "none"}, "notes_on_the_results": {"notes": ["The free electrons' plasma energy is 6.99 eV (7.5 across c and 5.9 along c). The plasmon is given for light polarised across c, where the crystal conducts best. That polarisation's ε₁ first rises through zero at 2.55 eV, but with an ε₂ of 7.6 that is too damped to count as a plasmon. The lowest zero that is sharp, or has little loss, is the plasmon at 18.19 eV.", "Up to 8 eV, the mean ε₂ of the transitions between bands has local peaks of 11 at 3.1 eV and 7.2 at 6.1 eV. For light polarised across c, the ε₂ of the transitions between bands is already over 1 at 0.3 eV, the lowest energy that is looked at, so no onset is given. A clear window, in which it stays under 1 just above the plasmon, is looked for only where the plasmon lies under 5 eV.", "At 633 nm, depending on the polarisation, it reflects 61% across c and 64% along c, a contrast of 2 points by the unrounded values.", "Between 0.5 and 5 eV, a small sphere of it in water absorbs with its most prominent peak at 2.27 eV, where its cross-section for each volume is 31 μm² per μm³ and ε is −2.6 + 7.6i for the polarisation that absorbs most. By 5 eV that cross-section has risen further, to 59. The sphere's plasmon needs ε₁ near −3.5 and a small ε₂.", "From 3.99 eV to 4.26 eV, ε₁ is negative for one polarisation and positive for another, and that is the widest of several such stretches. But to count as hyperbolic it has to be larger in size than ε₂ in both, and no such range is 0.05 eV wide. Within that stretch it comes nearest at 4.15 eV, where ε is −0.22 + 8.4i across c and 0.23 + 8.6i along c."]}, "run_times": {"this_property": ["r²SCAN single point with independent-particle optics (8 atoms, 500 k-points, 119 bands, k·p interpolation between the k-points): 67 s on 4 vCPUs (AMD EPYC)."]}}